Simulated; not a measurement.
{"formula": "NiAu2Sn2", "space_group": "I4_1/amd", "property": "relaxed structure and formation energy", "method": {"name": "r²SCAN", "program": "dft", "known_error": "On alloys and other crystals with few anions or none in our tests, it missed measured formation enthalpies by 0.05 eV per atom and volumes by 1.5% on average. Its competing phases and elements may have used any of our builds. Put on one zero, their energies agreed within 0.13 meV per atom in nine of ten, but about one magnetic run in fifty ended in another state."}, "notes": ["A learned potential took the relaxation's first steps, and DFT finished it. No distortion of lower symmetry was looked for, except any that an order of spins or orbitals brings, so the crystal may be unstable against one.", "The values with spin–orbit coupling rest on a further run, with no atom moved. All the others leave it out.", "The hull is built from a list of measured and predicted phases of these elements, in the same method. Most of those were relaxed by a learned potential and then loosely by DFT, which in a few left the potential's cell as it was.", "In our tests the cohesive energies of 22 transition metals missed by 0.4 eV per atom on average, and a compound carries its elements' errors in proportion.", "The states at the Fermi level are averaged over about 0.1 eV.", "The formation energy is relative to ferromagnetic fcc Ni, fcc Au and grey Sn.", "Our list of phases has no other structure of this formula, so none was compared.", "r²SCAN puts grey tin, the reference for Sn, about 0.1 eV per atom too far below white tin, the metal (against the real difference in Mehl et al., arXiv:2010.07168). So a metal's formation energy can be about 0.1 eV too high for each Sn atom, as our fit to measured intermetallics also finds, with a wide scatter. That changes its energy above the hull only where elemental Sn is a competing phase."], "structure": {"origin_choice": 2, "cell": {"a": 4.129, "c": 22.568}, "sites": [["Ni", "4a", 0, 0.75, 0.125], ["Au", "8e", 0, 0.25, 0.2034], ["Sn", "8e", 0, 0.25, 0.0625]], "relaxed_in": "r²SCAN", "before_relaxation": {"source": "a calculated one from the Alexandria database", "space_group": "I4_1/amd", "origin_choice": 2, "cell": {"a": 4.175, "c": 22.961}, "sites": [["Ni", "4a", 0, 0.75, 0.125], ["Au", "8e", 0, 0.25, 0.2034], ["Sn", "8e", 0, 0.25, 0.0621]]}}, "values": {"formation_energy_eV_per_atom": -0.049, "energy_above_hull_meV_per_atom": 108, "cohesive_energy_eV_per_atom": 3.65, "band_gap_eV": 0.0, "states_at_fermi_level_per_eV_per_atom": 0.42, "unenhanced_sommerfeld_coefficient_mJ_per_K2_per_mol_of_atoms": 0.99, "density_g_per_cm3": 11.91, "volume_Å3_per_atom": 19.24, "magnetic_order": "none", "formation_energy_with_spin_orbit_eV_per_atom": -0.05, "band_gap_with_spin_orbit_eV": 0.0, "states_at_fermi_level_with_spin_orbit_per_eV_per_atom": 0.41, "dimensions_of_bonding": 3, "is_polar": false, "nearest_neighbours_Å": {"Ni–Sn": 2.5, "Ni–Au": 2.72}, "neighbours": {"Ni": "4 Sn at 2.50 Å and 4 Au at 2.72 Å", "Au": "2 Ni at 2.72 Å, 7 Sn (4 at 2.94, 1 at 3.18 and 2 at 3.21 Å) and 2 Au at 2.95 Å", "Sn": "2 Ni at 2.50 Å (111° apart) and 7 Au (4 at 2.94, 1 at 3.18 and 2 at 3.21 Å)"}, "shortest_distances_of_other_pairs_Å": {"Sn–Sn": 3.49}, "lowest_mixture_of_other_formulas": [{"formula": "NiAuSn2", "space_group": "P-3m1", "share_of_atoms": 0.8, "formation_energy_eV_per_atom": -0.196, "structure_is_from": "the Materials Project"}, {"formula": "Au", "share_of_atoms": 0.2}], "energy_above_that_mixture_meV_per_atom": 108}, "notes_on_the_results": {"notes": ["No lower state came from starting with parallel or opposed spins."]}, "run_times": {"relaxation_and_ground_state": ["The learned potential PET-OMat, first guess at the structure, which DFT may not use (10 atoms): 10 s on 4 vCPUs (Intel Xeon).", "r²SCAN single point, 8 runs (10 atoms): from 12 s (49 k-points, spin-polarised) to 39 s (243 k-points, spin-polarised, light settings) on 4 vCPUs (Intel Xeon), summing to 2.9 min.", "r²SCAN single point, 4 runs (20 atoms, 100 k-points, spin-polarised, light settings): 20 to 37 s each on 16 vCPUs (Intel Xeon), summing to 2.0 min.", "r²SCAN relaxation, 2 runs (10 atoms, 5 steps): 8 s (243 k-points) and 15 s (576 k-points) on 16 vCPUs (Intel Xeon).", "r²SCAN single point with band energies (10 atoms, 256 k-points, bands at 106 k-points): 13 s on 16 vCPUs (Intel Xeon).", "r²SCAN single point with density of states (10 atoms, 147 k-points, 1,176-point k-mesh for the density of states): 8 s on 16 vCPUs (Intel Xeon).", "r²SCAN+SOC single point with density of states (10 atoms, 147 k-points, 1,176-point k-mesh for the density of states): 35 s on 16 vCPUs (Intel Xeon).", "Together these used 65 vCPU-minutes."]}}